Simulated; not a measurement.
{"formula": "Y5GaAl4", "space_group": "P4/mmm", "property": "electric field gradients and quadrupole couplings", "method": {"name": "r²SCAN", "program": "dft", "known_error": "In our tests on 74 crystals, 83 quadrupole couplings of various elements lay typically 10% from the measured ones, and within 25% four times in five, though small ones can be far off."}, "notes": ["The gradients are for atoms at rest. Vzz is the tensor's principal value of largest size. A coupling is the size of eQVzz/h, for the isotope's tabulated quadrupole moment Q (Stone, IAEA, INDC(NDS)-0833, 2021). A site's number counts its element's sites in the structure's order."], "caution": "Some of these results are doubtful; see the notes after them.", "values": {"sites": {"Y1": {"Vzz_1e21_V_per_m2": 0.03}, "Y2": {"Vzz_1e21_V_per_m2": -0.02}, "Y3": {"Vzz_1e21_V_per_m2": -0.07, "asymmetry": 0.0}, "Ga": {"Vzz_1e21_V_per_m2": 0.23, "asymmetry": 0.0, "isotope": "69Ga", "quadrupole_coupling_size_MHz": 0.95, "highest_NQR_line_MHz": 0.475}, "Al1": {"Vzz_1e21_V_per_m2": -0.02}, "Al2": {"Vzz_1e21_V_per_m2": -0.06, "asymmetry": 0.0, "Vzz_axis": "along c", "isotope": "27Al", "quadrupole_coupling_size_MHz": 0.211, "highest_NQR_line_MHz": 0.063}}}, "structure": {"cell": {"a": 3.59, "c": 18.04}, "sites": [["Y", "1a", 0, 0, 0], ["Y", "2g", 0, 0, 0.2005], ["Y", "2g", 0, 0, 0.4021], ["Ga", "1d", 0.5, 0.5, 0.5], ["Al", "2h", 0.5, 0.5, 0.1003], ["Al", "2h", 0.5, 0.5, 0.3009]], "relaxed_in": "r²SCAN", "starting_structure": "a calculated one from the Alexandria database"}, "ground_state": {"method": "r²SCAN", "program": "dft", "energy_above_hull_meV_per_atom": 60, "magnetic_order": "none"}, "notes_on_the_results": {"notes": ["At Al1, a coarser mesh of k-points changes the gradient by 30%.", "By Löwdin's projections, Al1's p orbital along the axis of Vzz holds 0.77 electrons, and the two across it 0.77 each on average; Al2's p orbital along the axis of Vzz holds 0.77 electrons, and the two across it 0.77 each on average. These counts move charge from anions to cations, so they compare only between sites with like neighbours, and to about 0.03 electron. In our tests an imbalance of under 0.2 electron followed the gradient poorly.", "At Y1, Y2, Y3 and Ga, a coarser mesh of k-points may change the gradient by up to a quarter, or by 0.04 × 10²¹ V/m² where it is small.", "At Y1 the asymmetry comes out as 0.00. Only Vzz is given as a value, and it shows only that the gradient is near zero, since in a metal so small a one may be mostly the k-mesh's noise.", "At Y2 the asymmetry comes out as 0.00. Only Vzz is given as a value, and it shows only that the gradient is near zero, since in a metal so small a one may be mostly the k-mesh's noise.", "At Al1 the asymmetry comes out as 0.00, with Vzz along c, and 27Al's coupling and highest NQR line as 0.085 and 0.025 MHz. Only Vzz is given as a value, and it shows only that the gradient is near zero, since in a metal so small a one may be mostly the k-mesh's noise."]}, "run_times": {"this_property": ["r²SCAN single point with electric field gradients (10 atoms, 1,734 k-points): 11 s on 16 vCPUs (AMD EPYC).", "r²SCAN single point with electric field gradients (10 atoms, 800 k-points): 22 s on 4 vCPUs (AMD EPYC).", "r²SCAN single point (10 atoms, 392 k-points): 20 s on 4 vCPUs (AMD EPYC).", "Together these used 5.7 vCPU-minutes."]}}